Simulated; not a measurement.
{"material": "amorphous Ta₂O₅", "defect": "Ge in place of Ta", "method": "These results are calculated by density functional theory, in the hybrid HSE06 unless a key names another functional. The film is modelled by 6 periodic cells, with no surface, which were chosen from 8 for a low energy and a wide gap. First the learned potential PET-MAD-S 1.6 quenched them from the melt at about 70 K/ps, with springs to keep hot anions from pairing. r²SCAN then aged each by keeping whichever of over 100 local disturbances lowered it, and r²SCAN+rVV10 relaxed it to zero stress. Plain r²SCAN then relaxed its atoms once more. Each site is a random Ta atom of a cell. The film only relaxes about the defect, and isn't melted or annealed with it, so an impurity that was there during growth may be bonded otherwise. Our plane-wave PAW DFT code relaxed each charge at fixed volume and spin, first in r²SCAN (500 eV) from distorted starts and from the neighbouring charges' structures, and then in HSE06 (450 eV) from the best of those, at Γ. Spin–orbit coupling and zero-point motion are left out. Charged cells have Kumagai and Oba's correction, and vertical levels that of Gake et al., both in our own code, with the film's dielectric constants from perturbation theory in r²SCAN, at Γ in one to three of its cells.", "known_error": "In our tests, mostly on vacancies, H and main-group guests in oxides and nitrides, a site's thermodynamic level in HSE06 moved by 0.05 eV in VASP at the same structures (root mean square), by 0.2 in a cell four times as large, and by 0.2 with 60% more starts, which moved a mean of six sites by 0.1. Most hardly moved, and a few by 1 eV or more. Those starts moved HSE06's vertical levels by 0.4 eV, and formation energies in both HSE06 and r²SCAN by 0.2, apart from two sites in Si₃N₄. Where we compared them, HSE06's gaps of such cells lay from about 1.5 eV under measured ones (SiO₂ and AlN) to about 1 over (Nb₂O₅), so whether a level near an edge is in a real film's gap isn't settled.", "check_against_measurements": "In HSE06, eleven vertical levels in amorphous oxides were 0.9 eV from measured absorption, photoemission and detrapping energies (root mean square), which misses our bar of 0.6, though an absorption also has the attraction that these leave out. The error in a change was 1.2 eV, against 2.1 for predicting none. HSE06's thermodynamic levels in two silicate glasses failed against redox potentials in melts: under 80% of pairs were in order, and changes were worse than predicting none. A melt compensates each charge and these cells don't, and the errors follow the defect's charge, by about 1 eV for each unit.", "definitions": "A level is the Fermi level at which two relaxed charges are equal in energy, whatever barrier lies between them. A vertical level keeps the atoms of its first charge, and has no attraction between electron and hole. Each method's edges are its own highest filled and lowest empty levels of the same cell with nothing added. They can be tail states, and they and the film's own traps can lie on the miscoordinated atoms that a fast quench leaves. U is the level at which a charge gains an electron less that at which it loses one. It is given only at sites where every carrier is on or beside the defect, and the spin on the Ge changes in both steps with no bond between anions made or broken, so its mean needn't be the difference of the mean levels. A carrier counts as spread if under about half of it lies in a sphere of 15 atoms' volume. So small a cell can't hold a shallow, hydrogen-like state. A state with no unpaired electron is spin-restricted. Each method has its own state of each charge, which is the lowest that it found, except that one with a spread carrier has to be 0.7 eV lower to count, and one with a carrier trapped elsewhere 0.5 eV. Charges that weren't tried can be lower, as the film itself can trap further carriers. A bond is any contact within 0.45 Å of the covalent radii's sum that no third atom bridges at over 80°. Formation energies have the Fermi level at the method's own valence edge, and exchange atoms with Ge and bcc Ta. They leave out what the glass itself gained, where undoing the defect shows a gain. If the Ge held all the change, its formal valence would be the charge plus 5. An atom's spin or share is that in its Voronoi cell.", "charges_tried": ["0", "−1", "−2", "−3"], "site": "1 of 6", "place_angstrom": [-0.27, 8.85, 6.7], "bonds_of_the_Ta_that_was_there_in_r2scan": "O at 1.84, O at 1.91, O at 1.92, O at 2.02, O at 2.12, O at 2.24 Å", "the_host_cells_atoms_by_number_of_bonds_in_r2scan": {"O": {"2": 53, "3": 22}, "Ta": {"5": 9, "6": 20, "7": 1}}, "structure_before_relaxing_made_from_the_r2scan_host": {"lattice_angstrom": [[11.413, -0.349, -0.217], [-0.349, 11.32, 0.13], [-0.217, 0.13, 11.125]], "positions_angstrom": {"O1": [8.39, 8.03, 9.64], "O2": [5.21, 3.06, 1.51], "O3": [7.69, 10.3, 8.72], "O4": [4.25, 1.83, 8.13], "O5": [6.27, 1.08, 4.28], "O6": [5.85, 6.81, 9.1], "O7": [4.13, 5.44, 6.31], "O8": [10.69, 1.02, 4.06], "O9": [8.63, 0.53, 6.04], "O10": [5.92, 9.08, 10.5], "O11": [3.2, 9.25, 10.87], "O12": [-0.06, 3.34, 7.17], "O13": [9.57, 10.36, 0.02], "O14": [6.86, 10.73, 1.04], "O15": [0.57, 10.47, 2.25], "O16": [1.5, 1.7, 1.94], "O17": [8.65, 8.27, 1.44], "O18": [6.28, 3.87, 9.94], "O19": [6.14, 5.51, 0.68], "O20": [3.11, 7.39, 8.04], "O21": [9.28, 5.94, 2.8], "O22": [1.87, -0.03, 10.65], "O23": [9.98, 3.54, 9.46], "O24": [7.25, 4.32, 3.04], "O25": [9.88, 3.52, 2.8], "O26": [8.43, 2.85, 4.96], "O27": [3.79, 1.83, 3.54], "O28": [4.26, 0.06, 5.82], "O29": [0.79, 9.4, 8.11], "O30": [2.76, 4.32, 2.14], "O31": [4.85, 0.27, 10.2], "O32": [7.99, 2.65, 7.74], "O33": [5.07, 8.6, 1.82], "O34": [8.62, 4.3, 0.26], "O35": [10.56, 4.83, 5.13], "O36": [10.38, 7.06, 7.51], "O37": [-0.1, 9.56, 10.89], "O38": [4.64, -0.11, 1.82], "O39": [7.36, 7.9, 7.12], "O40": [9.51, 7.58, 5.26], "O41": [2.03, 5.76, 4.74], "O42": [10.84, 8.05, 3.03], "O43": [1.51, 5.67, 7.2], "O44": [3.31, 2.27, -0.01], "O45": [3.38, 6.04, 10.67], "O46": [-0.06, 10.22, 5.11], "O47": [5.37, 9.81, 4.08], "O48": [7.79, 2.05, 1.37], "O49": [1.08, 4.5, 9.56], "O50": [0.58, 5.94, 2.25], "O51": [5.66, 3.14, 6.14], "O52": [4.26, 6.37, 3.05], "O53": [8.23, 5.36, 8.29], "O54": [10.3, 0.76, 1.53], "O55": [6.51, 0.71, 7.27], "O56": [1.75, 1.97, 8.68], "O57": [1.31, 8.18, 5.63], "O58": [0.87, 3.44, 4.14], "O59": [4.16, 7.89, 5.22], "O60": [0.0, 1.75, 10.65], "O61": [-0.08, 3.71, 1.16], "O62": [7.08, 7.5, 3.71], "O63": [2.76, 10.75, 8.67], "O64": [1.24, 7.51, 9.92], "O65": [10.34, 6.47, 0.13], "O66": [8.16, 1.45, 9.95], "O67": [2.15, 7.98, 2.87], "O68": [8.76, 9.84, 3.85], "O69": [7.89, 5.47, 5.55], "O70": [9.85, 9.88, 6.76], "O71": [5.2, 9.53, 7.87], "O72": [10.32, 0.97, 8.2], "O73": [2.59, 10.44, 4.03], "O74": [3.85, 4.58, 8.75], "O75": [2.52, 3.27, 6.22], "Ta76": [1.1, 9.34, 3.69], "Ta77": [3.37, 2.61, 1.91], "Ta78": [4.61, 0.02, 3.74], "Ta79": [1.64, 9.44, 9.86], "Ta80": [-0.04, 2.52, 2.77], "Ta81": [3.16, 1.22, 9.7], "Ta82": [8.88, 4.51, 4.22], "Ta83": [5.29, 7.96, 3.55], "Ta84": [5.01, 10.03, 0.52], "Ta85": [5.13, 5.49, 10.12], "Ta86": [9.63, 10.88, 5.09], "Ta87": [9.72, 8.22, -0.1], "Ta88": [4.08, 3.7, 7.03], "Ta89": [6.92, 3.82, 1.33], "Ta90": [2.92, 6.97, 6.23], "Ta91": [0.11, 2.85, 9.08], "Ta92": [0.8, 4.33, 5.88], "Ta93": [10.36, 4.92, 1.32], "Ta94": [4.39, 11.24, 7.65], "Ta95": [8.16, 3.8, 9.28], "Ta96": [2.38, 6.06, 2.94], "Ta97": [8.63, 6.63, 6.84], "Ta98": [8.56, 0.57, 0.56], "Ta99": [8.53, 0.69, 8.09], "Ta100": [6.61, 8.67, 8.83], "Ta101": [0.32, 0.05, 0.55], "Ta102": [9.0, 7.9, 3.32], "Ta103": [2.12, 6.02, 9.21], "Ta104": [7.01, 1.89, 5.72], "Ge105": [-0.27, 8.85, 6.7]}}, "gap_in_hse06_ev": 4.85, "gap_in_r2scan_ev": 3.75, "levels": [{"charges": "0/−1", "above_valence_edge_in_hse06_ev": 1.13, "below_conduction_edge_in_hse06_ev": 3.72, "above_valence_edge_in_r2scan_ev": 0.43, "notes_on_hse06": ["Here the spin changes on the atoms beside the Ge, and hardly on the Ge itself."]}, {"charges": "−1/−2", "above_valence_edge_in_hse06_ev": 4.63, "below_conduction_edge_in_hse06_ev": 0.22, "above_valence_edge_in_r2scan_ev": 3.76}, {"charges": "−2/−3", "above_valence_edge_in_hse06_ev": 3.29, "below_conduction_edge_in_hse06_ev": 1.56, "above_valence_edge_in_r2scan_ev": 2.53}, {"charges": "−1/−3", "above_valence_edge_in_hse06_ev": 3.96, "below_conduction_edge_in_hse06_ev": 0.89, "above_valence_edge_in_r2scan_ev": 3.15}], "vertical_levels": [{"from_charge": "0", "to_charge": "−1", "above_valence_edge_in_hse06_ev": 3.03, "below_conduction_edge_in_hse06_ev": 1.82}, {"from_charge": "−2", "to_charge": "−1", "above_valence_edge_in_hse06_ev": 2.16, "below_conduction_edge_in_hse06_ev": 2.69}, {"from_charge": "−2", "to_charge": "−3", "above_valence_edge_in_hse06_ev": 4.89, "below_conduction_edge_in_hse06_ev": -0.04, "notes_on_hse06": ["Here it lies within the conduction band."]}, {"from_charge": "−3", "to_charge": "−2", "above_valence_edge_in_hse06_ev": 1.35, "below_conduction_edge_in_hse06_ev": 3.5}], "u_by_charge_in_hse06_ev": {"−2": -1.34}, "states_in_hse06": [{"charge": "0", "unpaired_electrons": 1, "carriers": "on or beside the defect", "lowest_of_the_charges_tried_at_fermi_levels": "below 1.13 eV", "formation_energy_in_r2scan_ev": 6.73, "bonds_of_the_added_Ge": "O at 1.72, O at 1.75, O at 1.76, O at 1.78 Å", "atoms_with_most_spin": [{"atom": "O46", "spin": 0.76, "from_the_added_atom_angstrom": 2.8, "bonds": "Ta at 2.00, Ta at 2.19 Å"}, {"atom": "O70", "spin": 0.23, "from_the_added_atom_angstrom": 1.8, "bonds": "Ge at 1.76, Ta at 1.96 Å"}], "other_minima": [{"uncorrected_energy_over_this_in_hse06_ev": 0.17, "unpaired_electrons": 1, "carriers": "some trapped elsewhere in the film"}], "unpaired_electrons_tried_in_either_method": [1], "starts": {"HSE06": 3, "r²SCAN": 10}, "largest_force_ev_per_angstrom": 0.013, "relaxed_positions_of_atoms_that_moved_over_0.15_angstrom": {"O3": [7.75, 10.27, 8.57], "O8": [10.41, 1.06, 3.91], "O21": [9.28, 5.99, 2.65], "O29": [0.7, 9.44, 8.23], "O36": [10.4, 6.98, 7.23], "O40": [8.98, 6.8, 4.94], "O42": [10.73, 8.2, 3.54], "O46": [0.1, 10.82, 5.1], "O52": [4.14, 6.42, 2.93], "O53": [8.3, 5.41, 8.5], "O57": [1.24, 8.31, 5.73], "O62": [6.96, 7.52, 3.55], "O67": [1.99, 7.99, 2.94], "O69": [7.84, 5.01, 5.95], "O70": [10.1, 9.47, 6.24], "Ta82": [8.87, 4.76, 4.29], "Ta97": [8.57, 6.48, 6.88], "Ge105": [-0.05, 8.67, 6.89]}}, {"charge": "−1", "unpaired_electrons": 0, "lowest_of_the_charges_tried_at_fermi_levels": "above 1.13 eV and below 3.96 eV", "formation_energy_in_r2scan_ev": 7.16, "correction_included_in_hse06_ev": 0.16, "bonds_of_the_added_Ge": "O at 1.72, O at 1.75, O at 1.76, O at 1.79 Å", "unpaired_electrons_tried_in_either_method": [0], "starts": {"HSE06": 2, "r²SCAN": 10}, "largest_force_ev_per_angstrom": 0.011, "relaxed_positions_of_atoms_that_moved_over_0.15_angstrom": {"O8": [10.36, 1.09, 3.93], "O21": [9.25, 5.96, 2.63], "O25": [9.88, 3.66, 2.86], "O29": [0.71, 9.47, 8.22], "O36": [10.4, 6.97, 7.25], "O40": [9.02, 6.84, 4.94], "O42": [10.75, 8.15, 3.39], "O46": [0.08, 10.75, 4.93], "O50": [0.56, 5.93, 2.09], "O52": [4.13, 6.43, 2.96], "O53": [8.31, 5.41, 8.47], "O57": [1.2, 8.32, 5.77], "O61": [-0.22, 3.64, 1.16], "O62": [6.96, 7.51, 3.55], "O67": [1.97, 8.0, 3.01], "O69": [7.82, 5.06, 5.94], "O70": [9.94, 9.47, 6.41], "Ta76": [1.05, 9.52, 3.81], "Ta82": [8.87, 4.78, 4.29], "Ge105": [-0.13, 8.73, 6.9]}}, {"charge": "−2", "unpaired_electrons": 1, "carriers": "on or beside the defect", "formation_energy_in_r2scan_ev": 10.92, "correction_included_in_hse06_ev": 0.39, "bonds_of_the_added_Ge": "O at 1.76, O at 1.80, O at 1.82 Å", "atoms_with_most_spin": [{"atom": "Ge105", "spin": 0.49}, {"atom": "O36", "spin": 0.1, "from_the_added_atom_angstrom": 1.8, "bonds": "Ge at 1.82, Ta at 1.89 Å"}], "other_minima": [{"uncorrected_energy_over_this_in_hse06_ev": 0.2, "unpaired_electrons": 1}], "unpaired_electrons_tried_in_either_method": [1], "starts": {"HSE06": 2, "r²SCAN": 13}, "largest_force_ev_per_angstrom": 0.045, "relaxed_positions_of_atoms_that_moved_over_0.15_angstrom": {"O8": [10.48, 1.1, 4.02], "O17": [8.82, 8.28, 1.45], "O29": [0.64, 9.46, 8.23], "O36": [10.15, 7.05, 7.47], "O39": [7.22, 7.8, 7.12], "O40": [9.01, 6.84, 5.02], "O42": [10.84, 8.04, 3.44], "O46": [0.06, 10.56, 5.07], "O53": [8.14, 5.33, 8.48], "O57": [1.68, 8.32, 5.56], "O59": [4.36, 7.78, 5.26], "O62": [7.02, 7.5, 3.52], "O68": [8.78, 9.73, 3.97], "O69": [7.77, 5.01, 5.9], "O70": [9.74, 9.76, 6.71], "Ta76": [1.15, 9.38, 3.91], "Ta82": [8.87, 4.75, 4.31], "Ta97": [8.44, 6.47, 6.92], "Ge105": [-0.4, 8.83, 6.97]}}, {"charge": "−3", "unpaired_electrons": 0, "carriers": "on or beside the defect", "lowest_of_the_charges_tried_at_fermi_levels": "above 3.96 eV", "formation_energy_in_r2scan_ev": 13.45, "correction_included_in_hse06_ev": 0.72, "bonds_of_the_added_Ge": "O at 1.82, O at 2.01, O at 2.15 Å", "other_minima": [{"uncorrected_energy_over_this_in_hse06_ev": 0.24, "unpaired_electrons": 0}], "unpaired_electrons_tried_in_either_method": [0, 2], "starts": {"HSE06": 2, "r²SCAN": 22}, "largest_force_ev_per_angstrom": 0.035, "relaxed_positions_of_atoms_that_moved_over_0.15_angstrom": {"O1": [8.31, 8.08, 9.78], "O2": [5.17, 3.06, 1.69], "O5": [6.22, 1.25, 4.44], "O6": [5.76, 6.83, 9.23], "O9": [8.6, 0.74, 5.79], "O15": [0.38, 10.35, 2.35], "O17": [8.97, 8.3, 1.57], "O18": [6.2, 3.64, 10.24], "O21": [9.37, 5.9, 2.61], "O23": [9.88, 3.66, 9.37], "O24": [7.29, 4.46, 2.92], "O26": [8.47, 2.69, 4.36], "O27": [3.65, 1.8, 3.59], "O32": [8.07, 2.5, 7.62], "O33": [4.84, 8.72, 1.83], "O35": [10.6, 4.68, 5.01], "O36": [9.82, 6.18, 7.57], "O38": [4.79, 0.01, 1.89], "O39": [7.3, 7.67, 7.27], "O40": [8.68, 6.5, 4.96], "O42": [10.84, 7.94, 3.67], "O46": [0.03, 10.35, 5.35], "O50": [0.62, 5.93, 2.05], "O52": [4.16, 6.44, 2.94], "O53": [7.48, 4.96, 8.38], "O56": [1.76, 2.13, 8.77], "O57": [1.6, 8.31, 5.68], "O59": [4.32, 7.79, 5.24], "O62": [6.99, 7.58, 3.4], "O67": [2.02, 7.99, 2.96], "O68": [8.79, 9.56, 4.19], "O69": [7.78, 4.4, 5.82], "O70": [9.52, 10.39, 7.0], "O72": [10.27, 1.16, 8.26], "Ta76": [1.16, 9.42, 3.87], "Ta78": [4.77, 0.14, 3.81], "Ta93": [10.37, 4.86, 1.17], "Ta95": [8.04, 3.48, 9.36], "Ta97": [8.22, 6.07, 6.91], "Ta99": [8.66, 0.42, 7.74], "Ta102": [9.03, 7.72, 3.42], "Ta104": [7.25, 2.28, 5.72], "Ge105": [-0.07, 8.7, 6.72]}}]}